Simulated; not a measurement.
{"formula": "Ba6Mn5O15", "space_group": "R32", "property": "infrared spectrum", "method": {"name": "r²SCAN+U (U = 1.7 eV on Mn), from the harmonic vibrations at Γ and the Born charges, with those charges from Berry phases, and with the electronic permittivity in HSE06", "program": "dft", "known_error": "In our tests of r²SCAN on 200 measured infrared and Raman lines of 41 crystals, half of the frequencies were within 1.6% and nine in ten within 7%, soft ones worst, but no intensity was compared with a measurement; none of those tests was on a magnet."}, "notes": ["In our tests HSE06's electronic permittivity was 5% below the measured one in MnO, and 7 to 25% below PBEsol+U's in four oxides.", "By symmetry, the optical modes are 11A1, seen in Raman spectra alone; 14A2, seen in infrared spectra alone; and 25E, seen in both Raman and infrared spectra.", "Only a few kinds of bond are examined in naming a mode's motion, so it may also stretch others.", "The lines are at their harmonic, transverse frequencies. Stability away from Γ wasn't calculated. Intensities are areas, averaged over directions and for a mole of the formula as it's written. A relative one has the largest as 100, and is null where symmetry forbids the line. Brackets give the direction of the field that is absorbed. Only the main shares of the kinetic energy are given.", "The remaining notes are on the crystal's structure and ground state.", "In our tests on oxides, the gap in r²SCAN with a U missed measured ones by 0.5 eV on average, and was about as often too wide as too narrow.", "r²SCAN+U can choose the wrong magnetic order, or give one to a crystal that really has none."], "values": {"infrared_active_lines": 39, "strongest_line_cm-1": 579, "its_intensity_km_per_mol": 5616, "total_intensity_km_per_mol": 20117, "highest_polar_longitudinal_frequency_cm-1": 692, "lines": [{"frequency_cm-1": 70, "symmetry": "E (⊥ c)", "relative_intensity": 0, "raman_active": true, "kinetic_energy": "Ba 96%"}, {"frequency_cm-1": 76, "symmetry": "A2 (∥ c)", "relative_intensity": 0, "raman_active": false, "kinetic_energy": "Ba 96%"}, {"frequency_cm-1": 81, "symmetry": "E (⊥ c)", "relative_intensity": 0, "raman_active": true, "kinetic_energy": "Ba 96%"}, {"frequency_cm-1": 86, "symmetry": "A1", "relative_intensity": null, "raman_active": true, "kinetic_energy": "Ba 98%"}, {"frequency_cm-1": 95, "symmetry": "A2 (∥ c)", "relative_intensity": 5, "raman_active": false, "kinetic_energy": "Ba 51%, Mn 29%, O 20%"}, {"frequency_cm-1": 101, "symmetry": "E (⊥ c)", "relative_intensity": 3, "raman_active": true, "kinetic_energy": "Ba 88%"}, {"frequency_cm-1": 110, "symmetry": "A2 (∥ c)", "relative_intensity": 0, "raman_active": false, "kinetic_energy": "Ba 99%"}, {"frequency_cm-1": 112, "symmetry": "E (⊥ c)", "relative_intensity": 0, "raman_active": true, "kinetic_energy": "Ba 69%, Mn 24%"}, {"frequency_cm-1": 117, "symmetry": "A2 (∥ c)", "relative_intensity": 0, "raman_active": false, "kinetic_energy": "O 77%, Ba 22%"}, {"frequency_cm-1": 118, "symmetry": "E (⊥ c)", "relative_intensity": 7, "raman_active": true, "kinetic_energy": "Ba 81%"}, {"frequency_cm-1": 124, "symmetry": "A1", "relative_intensity": null, "raman_active": true, "kinetic_energy": "Ba 87%"}, {"frequency_cm-1": 134, "symmetry": "A2 (∥ c)", "relative_intensity": 0, "raman_active": false, "kinetic_energy": "Ba 66%, O 23%"}, {"frequency_cm-1": 147, "symmetry": "E (⊥ c)", "relative_intensity": 3, "raman_active": true, "kinetic_energy": "O 38%, Ba 36%, Mn 26%"}, {"frequency_cm-1": 153, "symmetry": "E (⊥ c)", "relative_intensity": 6, "raman_active": true, "kinetic_energy": "O 47%, Mn 27%, Ba 26%"}, {"frequency_cm-1": 161, "symmetry": "A1", "relative_intensity": null, "raman_active": true, "kinetic_energy": "O 88%"}, {"frequency_cm-1": 167, "symmetry": "E (⊥ c)", "relative_intensity": 31, "raman_active": true, "kinetic_energy": "Mn 43%, O 29%, Ba 27%"}, {"frequency_cm-1": 187, "symmetry": "E (⊥ c)", "relative_intensity": 0, "raman_active": true, "kinetic_energy": "Mn 65%, O 31%"}, {"frequency_cm-1": 194, "symmetry": "E (⊥ c)", "relative_intensity": 0, "raman_active": true, "kinetic_energy": "O 60%, Mn 32%"}, {"frequency_cm-1": 213, "symmetry": "A2 (∥ c)", "relative_intensity": 0, "raman_active": false, "kinetic_energy": "O 99%"}, {"frequency_cm-1": 223, "symmetry": "A2 (∥ c)", "relative_intensity": 18, "raman_active": false, "kinetic_energy": "Mn 70%, O 27%"}, {"frequency_cm-1": 236, "symmetry": "A1", "relative_intensity": null, "raman_active": true, "kinetic_energy": "Mn 54%, O 44%"}, {"frequency_cm-1": 272, "symmetry": "E (⊥ c)", "relative_intensity": 0, "raman_active": true, "kinetic_energy": "O 88%"}, {"frequency_cm-1": 277, "symmetry": "E (⊥ c)", "relative_intensity": 0, "raman_active": true, "kinetic_energy": "O 59%, Mn 39%"}, {"frequency_cm-1": 286, "symmetry": "A1", "relative_intensity": null, "raman_active": true, "kinetic_energy": "O 100%"}, {"frequency_cm-1": 287, "symmetry": "A2 (∥ c)", "relative_intensity": 0, "raman_active": false, "kinetic_energy": "O 99%"}, {"frequency_cm-1": 315, "symmetry": "A2 (∥ c)", "relative_intensity": 43, "raman_active": false, "kinetic_energy": "O 56%, Mn 44%"}, {"frequency_cm-1": 324, "symmetry": "E (⊥ c)", "relative_intensity": 2, "raman_active": true, "kinetic_energy": "O 79%, Mn 21%", "motion": "stretches Mn–O"}, {"frequency_cm-1": 350, "symmetry": "E (⊥ c)", "relative_intensity": 0, "raman_active": true, "kinetic_energy": "O 79%, Mn 20%"}, {"frequency_cm-1": 362, "symmetry": "E (⊥ c)", "relative_intensity": 2, "raman_active": true, "kinetic_energy": "O 82%, Mn 18%"}, {"frequency_cm-1": 376, "symmetry": "E (⊥ c)", "relative_intensity": 0, "raman_active": true, "kinetic_energy": "O 86%", "motion": "stretches Mn–O"}, {"frequency_cm-1": 399, "symmetry": "A2 (∥ c)", "relative_intensity": 54, "raman_active": false, "kinetic_energy": "Mn 65%, O 35%"}, {"frequency_cm-1": 402, "symmetry": "A1", "relative_intensity": null, "raman_active": true, "kinetic_energy": "O 55%, Mn 45%"}, {"frequency_cm-1": 406, "symmetry": "E (⊥ c)", "relative_intensity": 2, "raman_active": true, "kinetic_energy": "O 87%"}, {"frequency_cm-1": 418, "symmetry": "E (⊥ c)", "relative_intensity": 2, "raman_active": true, "kinetic_energy": "O 85%"}, {"frequency_cm-1": 434, "symmetry": "E (⊥ c)", "relative_intensity": 0, "raman_active": true, "kinetic_energy": "O 92%"}, {"frequency_cm-1": 436, "symmetry": "A2 (∥ c)", "relative_intensity": 27, "raman_active": false, "kinetic_energy": "O 82%, Mn 17%", "motion": "stretches Mn–O"}, {"frequency_cm-1": 455, "symmetry": "E (⊥ c)", "relative_intensity": 0, "raman_active": true, "kinetic_energy": "O 99%", "motion": "stretches Mn–O"}, {"frequency_cm-1": 466, "symmetry": "A1", "relative_intensity": null, "raman_active": true, "kinetic_energy": "O 76%, Mn 24%"}, {"frequency_cm-1": 476, "symmetry": "A1", "relative_intensity": null, "raman_active": true, "kinetic_energy": "O 61%, Mn 39%", "motion": "stretches Mn–O"}, {"frequency_cm-1": 517, "symmetry": "A2 (∥ c)", "relative_intensity": 25, "raman_active": false, "kinetic_energy": "O 71%, Mn 29%", "motion": "stretches Mn–O"}, {"frequency_cm-1": 532, "symmetry": "E (⊥ c)", "relative_intensity": 3, "raman_active": true, "kinetic_energy": "O 98%", "motion": "stretches Mn–O"}, {"frequency_cm-1": 539, "symmetry": "E (⊥ c)", "relative_intensity": 5, "raman_active": true, "kinetic_energy": "O 92%", "motion": "stretches Mn–O"}, {"frequency_cm-1": 576, "symmetry": "E (⊥ c)", "relative_intensity": 0, "raman_active": true, "kinetic_energy": "O 77%, Mn 23%", "motion": "stretches Mn–O"}, {"frequency_cm-1": 579, "symmetry": "E (⊥ c)", "relative_intensity": 100, "raman_active": true, "kinetic_energy": "O 65%, Mn 35%", "motion": "stretches Mn–O"}, {"frequency_cm-1": 597, "symmetry": "A1", "relative_intensity": null, "raman_active": true, "kinetic_energy": "O 85%", "motion": "stretches Mn–O"}, {"frequency_cm-1": 601, "symmetry": "E (⊥ c)", "relative_intensity": 9, "raman_active": true, "kinetic_energy": "O 83%, Mn 16%", "motion": "stretches Mn–O"}, {"frequency_cm-1": 602, "symmetry": "A2 (∥ c)", "relative_intensity": 0, "raman_active": false, "kinetic_energy": "O 100%", "motion": "stretches Mn–O"}, {"frequency_cm-1": 648, "symmetry": "A1", "relative_intensity": null, "raman_active": true, "kinetic_energy": "O 84%, Mn 16%", "motion": "stretches Mn–O"}, {"frequency_cm-1": 652, "symmetry": "A2 (∥ c)", "relative_intensity": 8, "raman_active": false, "kinetic_energy": "O 89%", "motion": "stretches Mn–O"}, {"frequency_cm-1": 673, "symmetry": "A1", "relative_intensity": null, "raman_active": true, "kinetic_energy": "O 95%", "motion": "stretches Mn–O"}]}, "structure": {"cell": {"a": 10.062, "c": 12.893}, "sites": [["Ba", "9d", 0.6467, 0, 0], ["Ba", "9e", 0.3325, 0, 0.5], ["Mn", "3a", 0, 0, 0], ["Mn", "6c", 0, 0, 0.2069], ["Mn", "6c", 0, 0, 0.4041], ["O", "9e", 0.8548, 0, 0.5], ["O", "18f", 0.007, 0.8532, 0.1257], ["O", "18f", 0.0072, 0.1516, 0.6861]], "relaxed_in": "r²SCAN+U (U = 1.7 eV on Mn)", "starting_structure": "a guess, made by putting other elements into another crystal's structure, and relaxing or resizing it with learned potentials"}, "ground_state": {"method": "r²SCAN+U", "program": "dft", "energy_above_hull_meV_per_atom": 1, "magnetic_order": "antiferromagnetic"}, "notes_on_the_results": {"notes": ["The Born charges, as means over directions and each element's atoms, are 2.95 for Ba, 3.22 for Mn and −2.25 for O. A line's dipole needn't follow from the mean Born charges, since their principal values run from 2.12 to 3.52 for Ba, from 1.17 to 5.97 for Mn and from −3.42 to −1.23 for O."]}, "run_times": {"this_property": ["r²SCAN+U finite-difference Γ-point phonons with their ground state (52 atoms, 3×3×3 k-mesh, spin-polarised): 16 min on 16 vCPUs (AMD EPYC).", "r²SCAN+U single point with Berry-phase polarisation, 27 runs (52 atoms, 3×3×3 k-mesh, spin-polarised): 44 s to 3.9 min each on 16 vCPUs, summing to 49 min.", "HSE06 single point (52 atoms, 9 k-points, spin-polarised): 1.9 min on 16 vCPUs (Intel Xeon).", "HSE06 DFPT permittivity and Born charges with their ground state (52 atoms, 9 k-points, spin-polarised): 97 min on 32 vCPUs (Intel Xeon).", "Together these used 69 vCPU-hours."]}}